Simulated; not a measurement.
{"material": "amorphous SnO₂", "defect": "interstitial H", "method": "These results are calculated by density functional theory, in the hybrid HSE06 unless a key names another functional. The film is modelled by 6 periodic cells, with no surface, which were chosen from 8 for a low energy and a wide gap. First the learned potential PET-MAD-S 1.6 quenched them from the melt at about 60 K/ps, with springs to keep hot anions from pairing. r²SCAN then aged each by keeping whichever of over 100 local disturbances lowered it, and r²SCAN+rVV10 relaxed it to zero stress. Plain r²SCAN then relaxed its atoms once more. Each site is a random hollow of a cell. The film only relaxes about the defect, and isn't melted or annealed with it, so an impurity that was there during growth may be bonded otherwise. The search can move the defect by a bond or more, and to another place at each charge. Our plane-wave PAW DFT code relaxed each charge at fixed volume and spin, first in r²SCAN (500 eV) from distorted starts and from the neighbouring charges' structures, and then in HSE06 (450 eV) from the best of those, at the k-point (¼, ¼, ¼), with Γ too for the band edges. Spin–orbit coupling and zero-point motion are left out. Charged cells have Kumagai and Oba's correction, and vertical levels that of Gake et al., both in our own code, with the film's dielectric constants from perturbation theory in r²SCAN, at Γ in one to three of its cells.", "known_error": "In our tests, mostly on vacancies, H and main-group guests in oxides and nitrides, a site's thermodynamic level in HSE06 moved by 0.05 eV in VASP at the same structures (root mean square), by 0.2 in a cell four times as large, and by 0.2 with 60% more starts, which moved a mean of six sites by 0.1. Most hardly moved, and a few by 1 eV or more. Those starts moved HSE06's vertical levels by 0.4 eV, and formation energies in both HSE06 and r²SCAN by 0.2, apart from two sites in Si₃N₄. Where we compared them, HSE06's gaps of such cells lay from about 1.5 eV under measured ones (SiO₂ and AlN) to about 1 over (Nb₂O₅), so whether a level near an edge is in a real film's gap isn't settled.", "check_against_measurements": "In HSE06, eleven vertical levels in amorphous oxides were 0.9 eV from measured absorption, photoemission and detrapping energies (root mean square), which misses our bar of 0.6, though an absorption also has the attraction that these leave out. The error in a change was 1.2 eV, against 2.1 for predicting none. HSE06's thermodynamic levels in two silicate glasses failed against redox potentials in melts: under 80% of pairs were in order, and changes were worse than predicting none. A melt compensates each charge and these cells don't, and the errors follow the defect's charge, by about 1 eV for each unit.", "definitions": "A level is the Fermi level at which two relaxed charges are equal in energy, whatever barrier lies between them. A vertical level keeps the atoms of its first charge, and has no attraction between electron and hole. Each method's edges are its own highest filled and lowest empty levels of the same cell with nothing added. They can be tail states, and they and the film's own traps can lie on the miscoordinated atoms that a fast quench leaves. U is the level at which a charge gains an electron less that at which it loses one. It is given only at sites where every carrier is on or beside the defect, so its mean needn't be the difference of the mean levels. A carrier counts as spread if under about half of it lies in a sphere of 15 atoms' volume. So small a cell can't hold a shallow, hydrogen-like state. A state with no unpaired electron is spin-restricted. Each method has its own state of each charge, which is the lowest that it found, except that one with a spread carrier has to be 0.7 eV lower to count, and one with a carrier trapped elsewhere 0.5 eV. Charges that weren't tried can be lower, as the film itself can trap further carriers. A bond is any contact within 0.45 Å of the covalent radii's sum that no third atom bridges at over 80°. Formation energies have the Fermi level at the method's own valence edge, and exchange atoms with H₂ molecules. They leave out what the glass itself gained, where undoing the defect shows a gain. An atom's spin or share is that in its Voronoi cell.", "charges_tried": ["+1", "0", "−1"], "site": "4 of 6", "place_angstrom": [4.97, 6.96, 4.81], "the_host_cells_atoms_by_number_of_bonds_in_r2scan": {"O": {"2": 5, "3": 63, "4": 2}, "Sn": {"5": 5, "6": 28, "7": 2}}, "structure_before_relaxing_made_from_the_r2scan_host": {"lattice_angstrom": [[11.402, 0.117, -0.238], [0.113, 10.797, -0.205], [-0.235, -0.208, 10.659]], "positions_angstrom": {"O1": [2.22, 2.74, 1.47], "O2": [10.14, 9.42, 7.21], "O3": [3.36, 10.48, 5.67], "O4": [4.82, 5.14, 2.69], "O5": [4.59, 1.64, 4.82], "O6": [10.45, 1.57, 7.45], "O7": [7.07, 0.49, 0.12], "O8": [5.17, 8.5, 3.96], "O9": [1.44, 6.41, 10.57], "O10": [8.91, 8.32, 10.08], "O11": [3.49, 7.62, 2.02], "O12": [1.9, 9.0, 4.28], "O13": [7.4, 3.14, 1.18], "O14": [3.77, 1.87, 7.65], "O15": [5.37, 4.97, 5.31], "O16": [0.15, 0.41, 1.94], "O17": [3.04, 10.52, -0.05], "O18": [6.83, 8.38, 1.45], "O19": [1.16, 1.47, 4.65], "O20": [9.75, 6.86, 6.24], "O21": [1.24, 2.93, 6.63], "O22": [5.2, -0.11, 2.29], "O23": [4.04, 1.62, 10.19], "O24": [9.22, 9.83, 1.95], "O25": [0.78, 7.86, 6.42], "O26": [7.32, 1.51, 8.49], "O27": [4.08, 4.76, 0.13], "O28": [5.25, 10.15, 8.38], "O29": [9.71, 6.1, 0.91], "O30": [0.21, 1.46, 10.11], "O31": [10.88, 10.2, 4.36], "O32": [9.63, 2.24, 1.26], "O33": [7.23, 6.4, 6.62], "O34": [8.12, 0.89, 6.21], "O35": [3.98, 7.84, 10.3], "O36": [1.44, 0.55, 8.09], "O37": [11.1, 7.4, 3.46], "O38": [4.69, 7.66, 6.62], "O39": [7.44, 8.8, 7.42], "O40": [0.36, 9.16, 9.96], "O41": [5.99, 3.77, 9.64], "O42": [0.21, 4.2, 0.44], "O43": [2.89, 9.01, 8.07], "O44": [4.55, 4.91, 7.85], "O45": [6.12, 10.11, 5.53], "O46": [9.46, 0.08, 9.95], "O47": [8.53, 8.98, 4.76], "O48": [6.99, 6.7, 4.02], "O49": [4.88, 2.65, 2.16], "O50": [3.11, 3.71, 5.02], "O51": [2.17, 5.82, 7.39], "O52": [9.02, 3.25, 9.31], "O53": [7.16, 3.84, 6.95], "O54": [2.89, 0.24, 3.04], "O55": [7.54, 0.88, 3.23], "O56": [1.36, 5.55, 2.45], "O57": [0.16, 5.04, 5.16], "O58": [2.07, 3.61, 9.36], "O59": [10.77, 6.77, 8.64], "O60": [11.27, 3.57, 2.83], "O61": [9.79, 1.86, 4.08], "O62": [2.92, 6.83, 4.86], "O63": [10.98, 4.37, 7.98], "O64": [6.67, 5.95, 1.2], "O65": [8.96, 4.8, 3.41], "O66": [6.96, 3.39, 4.07], "O67": [8.33, 5.88, 9.1], "O68": [6.23, 6.97, 9.26], "O69": [9.41, 3.76, 5.83], "O70": [1.0, 8.77, 1.81], "Sn71": [8.86, 0.12, 4.51], "Sn72": [2.14, 4.84, 0.61], "Sn73": [2.79, 1.8, 5.85], "Sn74": [1.85, 7.33, 3.16], "Sn75": [6.54, 5.22, 8.24], "Sn76": [3.58, 5.39, 6.1], "Sn77": [9.15, 7.83, 8.05], "Sn78": [2.14, 8.26, 10.86], "Sn79": [5.74, 4.19, 1.05], "Sn80": [10.49, 8.4, 5.16], "Sn81": [8.48, 2.84, 2.86], "Sn82": [4.77, 8.16, 8.59], "Sn83": [5.46, 7.08, 2.52], "Sn84": [7.95, 7.13, 0.25], "Sn85": [10.74, 5.54, 2.77], "Sn86": [0.23, 2.34, 1.35], "Sn87": [2.69, 8.52, 6.11], "Sn88": [0.23, 5.89, 7.07], "Sn89": [6.62, 8.07, 5.49], "Sn90": [11.21, 3.16, 4.88], "Sn91": [10.58, 9.77, 0.51], "Sn92": [3.67, 1.19, 1.41], "Sn93": [4.03, 3.37, 9.06], "Sn94": [10.11, 5.09, 9.69], "Sn95": [1.11, 10.56, 3.38], "Sn96": [3.26, 0.17, 8.91], "Sn97": [7.62, 4.99, 5.15], "Sn98": [8.7, 2.59, 7.31], "Sn99": [7.24, 10.33, 1.57], "Sn100": [11.01, -0.07, 8.61], "Sn101": [0.64, 2.56, 8.49], "Sn102": [4.91, 3.5, 4.0], "Sn103": [6.89, 10.73, 7.26], "Sn104": [8.13, 1.72, 10.36], "Sn105": [4.68, 10.48, 4.02], "H106": [4.97, 6.96, 4.81]}}, "gap_in_hse06_ev": 2.2, "gap_in_r2scan_ev": 1.12, "levels": [{"charges": "+1/0", "above_valence_edge_in_hse06_ev": null, "below_conduction_edge_in_hse06_ev": null, "notes_on_hse06": ["Here there is no value, as a carrier is spread over the cell at charge 0."]}, {"charges": "0/−1", "above_valence_edge_in_hse06_ev": null, "below_conduction_edge_in_hse06_ev": null, "notes_on_hse06": ["Here there is no value, as a carrier is spread over the cell at charge 0 and −1."]}], "states_in_hse06": [{"charge": "+1", "unpaired_electrons": 0, "carriers": "on or beside the defect", "lowest_of_the_charges_tried_at_fermi_levels": "throughout the gap", "formation_energy_in_hse06_ev": -4.0, "formation_energy_in_r2scan_ev": -3.07, "correction_included_in_hse06_ev": 0.14, "bonds_of_the_added_H": "O at 0.98 Å", "unpaired_electrons_tried_in_either_method": [0], "starts": {"HSE06": 1, "r²SCAN": 26}, "largest_force_ev_per_angstrom": 0.023, "relaxed_positions_of_atoms_that_moved_over_0.15_angstrom": {"O9": [1.61, 6.3, 10.37], "O35": [3.87, 7.75, 10.17], "O56": [1.34, 5.61, 2.3], "O70": [0.99, 8.62, 1.7], "Sn72": [2.15, 4.66, 0.64], "H106": [2.18, 6.4, -1.2]}}, {"charge": "0", "unpaired_electrons": 1, "carriers": "some spread over the cell", "bonds_of_the_added_H": "O at 0.99 Å", "atoms_with_most_spin": [{"atom": "Sn84", "spin": 0.02, "from_the_added_atom_angstrom": 4.7, "bonds": "O at 1.97, O at 2.02, O at 2.06, O at 2.15, O at 2.19, O at 2.20 Å"}], "unpaired_electrons_tried_in_either_method": [1], "starts": {"HSE06": 2, "r²SCAN": 30}, "largest_force_ev_per_angstrom": 0.02, "relaxed_positions_of_atoms_that_moved_over_0.15_angstrom": {"O59": [10.87, 6.69, 8.75], "Sn78": [2.23, 8.41, 10.98], "H106": [1.01, 6.78, -0.77]}}, {"charge": "−1", "unpaired_electrons": 0, "carriers": "some spread over the cell", "bonds_of_the_added_H": "O at 0.98 Å", "unpaired_electrons_tried_in_either_method": [0], "starts": {"HSE06": 1, "r²SCAN": 21}, "largest_force_ev_per_angstrom": 0.02, "relaxed_positions_of_atoms_that_moved_over_0.15_angstrom": {"O9": [1.63, 6.3, 10.36], "O56": [1.33, 5.61, 2.3], "O70": [0.97, 8.61, 1.7], "Sn72": [2.16, 4.67, 0.65], "H106": [2.17, 6.39, -1.22]}}]}